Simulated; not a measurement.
{"formula": "C17H11ClO2", "space_group": "P2_1", "property": "orbital make-up of the electronic states", "method": {"name": "r²SCAN+rVV10, with Löwdin's projections of the states", "program": "our DFT code", "known_error": "In our tests on 61 crystals, our DFT code and VASP agreed within 0.05 eV on a centre and 1 point on a share nine times in ten, but another choice of orbitals often changes a share by 10 to 60% of itself, and typically moves a centre by 0.1 eV, or by 0.3 for an early metal's d and 0.7 for a metal's p."}, "notes": ["Our DFT code projects the states on free atoms' orbitals, made orthogonal by Löwdin's method, and our own script averages over energy, so counts and shares are approximate.", "A shell's centre is the mean energy of the middle 80% of its filled states, over all its element's atoms, and its marks are the means around their 10% and 90% points. Its count includes its share of the bonds, so a formally empty shell has one too.", "What a shell has below the lowest energy that is counted, as in the 2s bands of N, O and F, is left out, so its count can be short.", "Energies are from the valence-band top, and states are counted down to −12 eV. A shell may have gaps between its marks, so its centre is a mean and needn't be a level. Weight in a distant band can pull a mark far out, and the centre too.", "The shares of the highest filled and the lowest empty state are means over any states that are degenerate with them. Those within 0.3 eV can differ, since a flatter band nearby can outweigh that state.", "The rest of the states lies in shells that aren't named, such as most elements' outer s, or in no orbital, as between the atoms.", "The remaining notes are on the crystal's structure and ground state.", "In a crystal of molecules, the gap in r²SCAN+rVV10 was typically 35 to 45% narrower than by G₀W₀ in our tests."], "structure": {"cell": {"a": 8.019, "b": 5.908, "c": 13.503, "beta": 89.76}, "sites": [["C", "2a", 0.027, 0, 0.0864], ["C", "2a", 0.0684, 0.0892, 0.8292], ["C", "2a", 0.0985, 0.6318, 0.1512], ["C", "2a", 0.1073, 0.337, 0.3953], ["C", "2a", 0.1395, 0.4614, 0.8912], ["C", "2a", 0.1464, 0.8364, 0.1086], ["C", "2a", 0.1473, 0.3463, 0.4954], ["C", "2a", 0.153, 0.1515, 0.3363], ["C", "2a", 0.188, 0.2552, 0.8489], ["C", "2a", 0.2349, 0.1637, 0.5321], ["C", "2a", 0.2393, 0.9683, 0.375], ["C", "2a", 0.281, 0.9737, 0.4755], ["C", "2a", 0.3654, 0.2198, 0.8245], ["C", "2a", 0.3685, 0.9331, 0.632], ["C", "2a", 0.367, 0.827, 0.542], ["C", "2a", 0.4277, -0.0182, 0.809], ["C", "2a", 0.4345, 0.8614, 0.725], ["H", "2a", 0.0644, 0.1583, 0.0523], ["H", "2a", 0.0398, 0.477, 0.3626], ["H", "2a", 0.1068, 0.9289, 0.7972], ["H", "2a", 0.112, 0.4882, 0.5417], ["H", "2a", 0.1196, 0.1502, 0.2587], ["H", "2a", 0.192, 0.5056, 0.1685], ["H", "2a", 0.2342, 0.587, 0.9071], ["H", "2a", 0.2771, 0.8686, 0.0937], ["H", "2a", 0.2746, 0.8265, 0.3284], ["H", "2a", 0.4199, 0.663, 0.5265], ["H", "2a", 0.4919, 0.6954, 0.7259], ["O", "2a", 0.289, 0.14, 0.6274], ["O", "2a", 0.4663, 0.3738, 0.8217], ["Cl", "2a", 0.5086, 0.8769, 0.9188]], "relaxed_in": "r²SCAN+rVV10", "starting_structure": "a measured one from the Crystallography Open Database"}, "values": {"filled_shells": {"C 2p": {"electrons_per_atom": 2.7, "centre_eV": -4.97, "lower_mark_eV": -9.5, "upper_mark_eV": -1.2}, "H 1s": {"electrons_per_atom": 0.7, "centre_eV": -6.02, "lower_mark_eV": -9.9, "upper_mark_eV": -3.4}, "O 2p": {"electrons_per_atom": 4.4, "centre_eV": -4.77, "lower_mark_eV": -8.8, "upper_mark_eV": -1.1}, "Cl 3p": {"electrons_per_atom": 5.0, "centre_eV": -3.71, "lower_mark_eV": -7.0, "upper_mark_eV": -1.8}}, "shares_within_0.3_eV_of_the_valence_band_top_percent": {"C 2p": 88, "Cl 3p": 8, "O 2p": 3, "the rest": 1}, "shares_within_0.3_eV_of_the_conduction_band_bottom_percent": {"C 2p": 70, "O 2p": 20, "Cl 3p": 4, "H 1s": 1, "the rest": 5}, "shares_of_the_highest_filled_state_percent": {"C 2p": 87, "Cl 3p": 9, "O 2p": 3, "the rest": 1}, "shares_of_the_lowest_empty_state_percent": {"C 2p": 70, "O 2p": 20, "Cl 3p": 4, "H 1s": 1, "the rest": 5}}, "ground_state": {"method": "r²SCAN+rVV10", "program": "our DFT code", "energy_above_hull_meV_per_atom": 255, "magnetic_order": "none"}, "notes_on_the_results": {"notes": ["The remaining notes are on the crystal's structure and ground state.", "Its volume ends 8% smaller than in the measured structure from which it began. The calculation leaves out thermal and zero-point expansion."]}, "run_times": {"this_property": ["Our DFT code, r²SCAN+rVV10 single point with density of states (62 atoms, 45 k-points, 280-point k-mesh for the density of states): 2.6 min on 16 vCPUs (AMD EPYC)."]}}